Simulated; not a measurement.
{"formula": "SrPbGeO5", "space_group": "C2/c", "property": "orbital make-up of the electronic states", "method": {"name": "r²SCAN, with Löwdin's projections of the states", "program": "our DFT code", "known_error": "In our tests on 61 crystals, our DFT code and VASP agreed within 0.05 eV on a centre and 1 point on a share nine times in ten, but another choice of orbitals often changes a share by 10 to 60% of itself, and typically moves a centre by 0.1 eV, or by 0.3 for an early metal's d and 0.7 for a metal's p."}, "notes": ["Our DFT code projects the states on free atoms' orbitals, made orthogonal by Löwdin's method, and our own script averages over energy, so counts and shares are approximate.", "A shell's centre is the mean energy of the middle 80% of its filled states, over all its element's atoms, and its marks are the means around their 10% and 90% points. Its count includes its share of the bonds, so a formally empty shell has one too.", "What a shell has below the lowest energy that is counted, as in the 2s bands of N, O and F, is left out, so its count can be short.", "Energies are from the valence-band top, and states are counted down to −12 eV, or −17 for Pb 6s and Ge 4s. A shell may have gaps between its marks, so its centre is a mean and needn't be a level. Weight in a distant band can pull a mark far out, and the centre too.", "The shares of the highest filled and the lowest empty state are means over any states that are degenerate with them. Those within 0.3 eV can differ, since a flatter band nearby can outweigh that state.", "The rest of the states lies in shells that aren't named, such as most elements' outer s, or in no orbital, as between the atoms. Most metals' empty p shells aren't projected on, so their neighbours' counts and shares take in part of that weight.", "The empty d shell of Sr is projected on for the shares, and not for the counts.", "The d shell of Sr is wide enough to take in part of the neighbours' states, so its weight in the filled states can be too high.", "These states are calculated without spin–orbit coupling, which would split Pb 6p.", "The remaining notes are on the crystal's structure and ground state.", "The gap in r²SCAN is typically 20 to 30% too narrow, by our tests."], "structure": {"cell": {"a": 7.026, "b": 9.586, "c": 7.42, "beta": 113}, "sites": [["Sr", "4e", 0, 0.3414, 0.25], ["Pb", "4a", 0, 0, 0], ["Ge", "4e", 0, 0.6846, 0.25], ["O", "4e", 0, 0.0895, 0.25], ["O", "8f", 0.1128, 0.2119, 0.6214], ["O", "8f", 0.1734, 0.4305, 0.9237]], "relaxed_in": "r²SCAN", "starting_structure": "a calculated one from the Alexandria database"}, "values": {"filled_shells": {"Pb 6s": {"electrons_per_atom": 0.9, "centre_eV": -6.86, "lower_mark_eV": -8.4, "upper_mark_eV": -4.2}, "Pb 6p": {"electrons_per_atom": 0.9, "centre_eV": -3.25, "lower_mark_eV": -5.2, "upper_mark_eV": -1.5}, "Ge 4s": {"electrons_per_atom": 0.6, "centre_eV": -6.38, "lower_mark_eV": -9.1, "upper_mark_eV": -4.8}, "Ge 4p": {"electrons_per_atom": 1.0, "centre_eV": -3.28, "lower_mark_eV": -4.4, "upper_mark_eV": -1.9}, "O 2p": {"electrons_per_atom": 5.0, "centre_eV": -1.7, "lower_mark_eV": -4.7, "upper_mark_eV": -0.4}}, "shares_within_0.3_eV_of_the_valence_band_top_percent": {"O 2p": 96, "Sr 4d": 1, "the rest": 3}, "shares_within_0.3_eV_of_the_conduction_band_bottom_percent": {"O 2p": 39, "Pb 6s": 27, "Ge 4s": 5, "the rest": 28}, "shares_of_the_highest_filled_state_percent": {"O 2p": 97, "the rest": 3}, "shares_of_the_lowest_empty_state_percent": {"O 2p": 36, "Pb 6s": 26, "Ge 4s": 5, "the rest": 32}}, "ground_state": {"method": "r²SCAN", "program": "our DFT code", "energy_above_hull_meV_per_atom": 0, "magnetic_order": "none"}, "run_times": {"this_property": ["Our DFT code, r²SCAN single point with density of states, 2 runs (16 atoms, 100 k-points, 968-point k-mesh for the density of states): 34 to 55 s each on 16 vCPUs (Intel Xeon).", "Of these, the runs added for the analysis of the shells (methods run: r²SCAN) used 9.1 vCPU-minutes.", "Of these, the runs added for the analysis of the band edges (methods run: r²SCAN) used 15 vCPU-minutes.", "A calculation may also rest on runs that weren't added for it."]}}